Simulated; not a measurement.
{"formula": "Pd2CuAg3", "space_group": "P-1", "property": "electric field gradients and quadrupole couplings", "method": {"name": "r²SCAN", "program": "our DFT code", "known_error": "In our tests on 74 crystals, 83 quadrupole couplings of various elements lay typically 10% from the measured ones, and within 25% four times in five, though small ones can be far off."}, "notes": ["The gradients are for atoms at rest. Vzz is the tensor's principal value of largest size. A coupling is the size of eQVzz/h, for the isotope's tabulated quadrupole moment Q (Stone, IAEA, INDC(NDS)-0833, 2021). A site's number counts its element's sites in the structure's order."], "caution": "Some of these results are doubtful; see the notes after them.", "values": {"sites": {"Pd1": {"Vzz_1e21_V_per_m2": -1.29, "asymmetry": 0.7, "isotope": "105Pd", "quadrupole_coupling_size_MHz": 20.6, "highest_NQR_line_MHz": 5.73}, "Pd2": {"Vzz_1e21_V_per_m2": 1.06, "asymmetry": 0.52, "isotope": "105Pd", "quadrupole_coupling_size_MHz": 16.9, "highest_NQR_line_MHz": 4.84}, "Cu": {"Vzz_1e21_V_per_m2": -1.1, "asymmetry": 0.8, "Vzz_axis": "at 79° to its shortest bond (to Ag)", "isotope": "63Cu", "quadrupole_coupling_size_MHz": 5.87, "highest_NQR_line_MHz": 3.23}, "Ag1": {"Vzz_1e21_V_per_m2": -2.24, "asymmetry": 0.98}, "Ag2": {"Vzz_1e21_V_per_m2": 2.11, "asymmetry": 0.55}, "Ag3": {"Vzz_1e21_V_per_m2": 1.92, "asymmetry": 0.09}}}, "structure": {"cell": {"a": 4.846, "b": 6.317, "c": 6.834, "alpha": 111.75, "beta": 90.56, "gamma": 105.22}, "sites": [["Pd", "2i", 0.0566, 0.3843, 0.2997], ["Pd", "2i", 0.2927, 0.6206, 0.0386], ["Cu", "2i", 0.3769, 0.3863, 0.6306], ["Ag", "2i", 0.1274, 0.1291, 0.8755], ["Ag", "2i", 0.2057, 0.8713, 0.4554], ["Ag", "2i", 0.4652, 0.1376, 0.2171]], "relaxed_in": "r²SCAN", "starting_structure": "a calculated one from the Alexandria database"}, "ground_state": {"method": "r²SCAN", "program": "our DFT code", "energy_above_hull_meV_per_atom": 56, "magnetic_order": "none"}, "notes_on_the_results": {"notes": ["By Löwdin's projections, Cu's d orbitals hold 9.82 electrons, and dxy + dx²−y² − (dxz + dyz)/2 − dz² is +0.01, with z along the axis of Vzz. These counts move charge from anions to cations, so they compare only between sites with like neighbours, and to about 0.03 electron. A positive imbalance makes Vzz more positive, but uneven p orbitals, which aren't counted, often outweigh it.", "The gradient at Pd1 and Pd2 is what is left of large parts that cancel. In our repeats of gradients over 0.3 × 10²¹ V/m² that passed our other checks, our DFT code's and VASP's sizes differed by over a quarter at 3 of 36 sites of Pd and 12 of 55 of Pt.", "At Pd1, Pd2, Ag1, Ag2 and Ag3, a coarser mesh of k-points may change the gradient by up to a quarter, or by 0.04 × 10²¹ V/m² where it is small.", "Where the asymmetry is near 1, Vzz's sign and axis say little."]}, "run_times": {"this_property": ["Our DFT code, r²SCAN single point with electric field gradients, 2 runs (12 atoms): 36 s (490 k-points) and 80 s (1,040 k-points) on 16 vCPUs (Intel Xeon).", "Our DFT code, r²SCAN single point (12 atoms, 490 k-points): 66 s on 16 vCPUs (Intel Xeon).", "Together these used 49 vCPU-minutes."]}}